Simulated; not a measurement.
{"material": "amorphous SiO₂/largely crystalline HfO₂ with an oxide layer of 75% P and 25% In", "family": "dipole layers between amorphous silica and largely crystalline hafnia", "design": {"dopant": "P", "codopant": "In", "share": 25}, "added_cations_1e14_per_cm2": {"In": 1.81, "P": 5.44}, "method": "Learned potentials made this structure. NEP89 quenched the two films, and PET-MAD relaxed them, and then, with every mass set to 25 u, melted the middle of the stack at 5000 K, held it at 3200 K for 4.5 ps, cooled it to 1400 K in 9 ps and then to 100 K, and relaxed it. r²SCAN at 500 eV (PAW, Γ point, dipole correction) then relaxed it for up to 12 steps, towards 0.12 eV/Å. Atoms tagged 0 stayed where the potentials put them, and those tagged 2 moved as one body. The undoped stacks' and crystalline oxides' values were calculated beforehand in the DFT code, with the same PAW files. A threshold shift is the vacuum step of a blank, which is the same stack with a layer of HfO₂, less this stack's. In trials with P alone, no chain of bonds joined the silica to the hafnia in 3 of 16 cells. The shift of such a cell is that of two separate faces with the oxide between them, and not of a bonded gate stack.", "check_against_measurements": "This method missed its check: for six elements, differences between mean shifts were 0.32 V off, where 0.25 was allowed and predicting no change gives 0.44. That supports a large change's direction, and not its size. The other quantities are unchecked. No measured shift was compared for In. No measured shift was compared for P.", "limits": "There is no silicon channel, gate metal or fixed charge, and the layer was put at the interface by hand. The potentials have no explicit long-range electrostatics. PET-MAD's energies favour large dipoles more than r²SCAN's do, so it probably exaggerates differences between layers. The slab's free faces can set its gap. The melt's height is fixed by an assumed volume for each oxide, which the added thickness mostly repeats.", "note": "This is one small glass. Its step scatters from glass to glass by 0.6 to 1.2 V, depending on the layer, so only the mean of many is a prediction. A state's shares are as the DFT code divides it among the atoms, and another division would give other shares.", "zero_of_the_shifts": "The blank only adds HfO₂ to HfO₂, which should shift nothing, yet its vacuum step lies 0.26 ± 0.05 V from that of the stack with no layer, for an unknown cause. So the zero of these shifts is unsure by about that much, and those from the blank were mostly more negative than the measured ones.", "threshold_shift_of_all_cells_V": {"mean": -0.354, "standard_error": 0.098, "cells": 124, "mean_from_the_stack_with_no_layer": -0.081}, "r2SCAN": {"vacuum_step_hafnia_less_silica_eV": -0.605, "slab_gap_eV": 3.49, "highest_filled_state_shares": {"Si": 0.0, "O": 0.95, "Hf": 0.05, "P": 0.0, "In": 0.0}, "lowest_empty_state_shares": {"Si": 0.0, "O": 0.45, "Hf": 0.4, "P": 0.01, "In": 0.15}, "threshold_shift_V": -1.022, "largest_force_left_eV_per_angstrom": 0.111, "dopants": {"In": {"effective_coordination_number": 4.81, "oxygen_bond_angstrom": 2.108, "share_of_its_oxygens_on_Si": 0.1, "share_of_its_oxygens_on_Hf": 0.8}, "P": {"effective_coordination_number": 3.87, "oxygen_bond_angstrom": 1.537, "share_of_its_oxygens_on_Si": 0.21, "share_of_its_oxygens_on_Hf": 0.67}}, "Si_O_Si_bridges": 44, "oxygens_on_one_Si": 8, "O_O_bonds": 0}, "structure_from_the_learned_potentials": {"cell_angstrom": [10.5, 10.5, 30.0], "elements": "Si Si O O Si O O Si O Si Si Si O O O O Si Si O O O O Si O O O O O Si O Si O O O O O Si O Si O Si O O O O O O O O O Si O Si Si Si Si O Si O O O O O Si Si O O O O O O Si O O O O O O Hf O O O O O Hf O O Hf O Hf O O Hf O O O Hf Hf O Hf Hf O O Hf O O O O Hf Hf O Hf Hf Hf O O O O Hf O O O O O O O Hf O Hf Hf O O Hf O O O O Hf Hf Hf O Hf O O O P P O O P O O O O O O O O In P P O O O O P O O O In", "tags": "10011110111001011101001010100101101010011100011111101000111000010011101011221221211222222111112112122221121222212121111222111111212221212121112211111111111111111111111111", "positions_angstrom": [[5.13, 3.92, 15.287], [10.06, 7.42, 6.296], [2.42, 7.739, 7.434], [3.451, 7.999, 9.733], [3.808, 3.082, 12.8], [0.189, 3.22, 9.322], [6.539, 5.193, 10.295], [6.4, 3.985, 6.842], [8.647, 1.154, 9.91], [2.46, 8.324, 13.582], [9.563, 2.467, 10.296], [7.18, 6.887, 5.99], [9.618, 8.591, 7.348], [4.854, 4.221, 12.275], [2.889, 2.609, 8.358], [0.757, 9.869, 10.317], [0.646, 3.422, 12.607], [7.869, 4.728, 9.571], [6.654, 5.325, 5.9], [10.484, 4.874, 12.143], [2.307, 5.9, 5.638], [6.117, 7.909, 5.259], [5.117, 5.157, 10.999], [0.992, 3.598, 6.832], [4.11, 4.443, 9.948], [8.722, 7.001, 5.43], [0.284, 7.403, 11.204], [6.251, 1.048, 8.406], [8.091, 9.01, 7.712], [1.303, 9.326, 12.914], [3.432, 8.661, 8.284], [2.958, 0.789, 10.39], [10.332, 0.791, 15.428], [0.709, 1.144, 8.28], [8.351, 3.497, 10.476], [4.889, 4.062, 7.412], [9.762, 6.146, 11.388], [2.571, 5.163, 8.113], [4.986, 8.916, 5.884], [4.37, 9.425, 11.633], [1.761, 0.262, 9.356], [4.276, 1.599, 12.347], [0.806, 8.001, 5.392], [0.138, 6.085, 7.057], [6.625, 2.439, 6.261], [5.987, 0.598, 10.752], [10.384, 2.282, 11.693], [6.405, 2.863, 15.565], [2.252, 3.347, 12.382], [9.053, 5.827, 9.943], [3.935, 7.91, 11.261], [2.778, 10.134, 8.277], [0.324, 8.983, 11.623], [1.266, 2.675, 8.167], [3.678, 4.028, 8.478], [6.469, 0.862, 6.781], [5.003, 6.728, 11.348], [4.387, 0.494, 11.196], [4.146, 3.063, 14.364], [7.447, 4.266, 8.041], [7.717, 10.283, 6.725], [4.834, 8.659, 7.49], [3.55, 8.438, 5.197], [7.167, 0.475, 9.637], [1.484, 5.181, 6.887], [7.299, 7.582, 7.475], [2.783, 7.419, 12.28], [7.664, 9.466, 9.215], [9.926, 7.587, 20.287], [5.354, 0.035, 5.856], [7.143, 8.536, 13.586], [2.321, 7.546, 5.819], [6.064, 7.735, 16.676], [5.148, 2.598, 20.045], [3.601, 4.412, 24.752], [6.047, 7.907, 24.799], [7.56, 7.769, 21.163], [6.366, 6.155, 22.987], [7.483, 0.907, 23.267], [4.74, 7.684, 20.927], [3.646, 6.152, 22.791], [1.724, 6.285, 18.997], [4.245, 4.07, 16.686], [8.9, 9.654, 22.79], [7.484, 4.406, 23.273], [8.854, 7.907, 24.748], [3.6, 0.908, 24.742], [2.235, 7.904, 23.269], [6.042, 0.902, 24.792], [6.251, 6.365, 20.636], [0.068, 9.956, 19.744], [7.743, 0.81, 21.012], [0.847, 8.294, 19.012], [2.743, 0.646, 18.123], [8.848, 0.909, 24.744], [5.232, 10.454, 19.859], [3.789, 9.558, 20.7], [10.148, 6.154, 24.376], [4.814, 5.854, 19.184], [2.235, 4.406, 23.273], [4.9, 9.652, 24.371], [6.365, 2.657, 22.985], [1.12, 9.655, 22.989], [0.767, 4.549, 18.156], [10.403, 4.553, 19.97], [6.045, 4.402, 24.803], [9.953, 8.041, 17.512], [8.894, 2.66, 22.791], [4.897, 6.153, 24.379], [2.232, 0.907, 23.272], [3.645, 2.663, 22.792], [9.228, 5.814, 20.775], [7.486, 7.904, 23.273], [3.309, 2.651, 20.511], [1.116, 6.154, 22.982], [3.004, 8.84, 18.834], [3.268, 6.731, 16.429], [7.833, 6.027, 19.104], [6.609, 1.331, 19.398], [8.852, 4.412, 24.749], [3.648, 9.652, 22.786], [1.115, 2.655, 22.982], [2.686, 0.825, 21.106], [0.997, 5.763, 16.475], [2.673, 4.486, 21.164], [2.181, 7.987, 21.076], [3.128, 6.3, 20.43], [3.895, 8.812, 14.164], [10.147, 9.654, 24.378], [5.605, 9.034, 15.167], [0.797, 7.902, 24.799], [0.791, 0.907, 24.8], [4.897, 2.655, 24.378], [6.812, 4.966, 17.214], [0.795, 4.403, 24.799], [2.337, 3.326, 18.779], [3.604, 7.906, 24.741], [5.02, 5.982, 17.038], [10.146, 2.655, 24.376], [10.098, 9.256, 15.824], [7.665, 9.619, 19.065], [8.851, 9.565, 20.618], [6.371, 9.653, 22.979], [8.894, 6.157, 22.79], [9.227, 9.224, 12.137], [8.544, 8.17, 13.139], [7.886, 4.59, 18.198], [8.559, 6.796, 12.373], [7.606, 3.365, 19.012], [2.919, 9.761, 17.536], [6.056, 0.444, 15.315], [0.678, 2.898, 16.674], [8.215, 9.387, 16.04], [7.426, 4.826, 21.228], [1.612, 7.594, 14.801], [7.419, 1.277, 17.349], [2.188, 1.586, 15.274], [9.265, 4.652, 17.573], [7.863, 8.173, 17.682], [6.277, 1.54, 16.393], [0.734, 2.046, 15.391], [9.578, 8.052, 14.257], [0.306, 2.947, 14.161], [5.504, 5.446, 15.074], [5.077, 1.622, 17.338], [2.104, 6.212, 15.524], [4.097, 9.565, 16.633], [1.534, 9.275, 17.014], [2.469, 5.254, 14.47], [3.093, 2.369, 17.029]]}, "structure_after_r2SCAN": {"cell_angstrom": [10.5, 10.5, 30.0], "elements": "Si Si O O Si O O Si O Si Si Si O O O O Si Si O O O O Si O O O O O Si O Si O O O O O Si O Si O Si O O O O O O O O O Si O Si Si Si Si O Si O O O O O Si Si O O O O O O Si O O O O O O Hf O O O O O Hf O O Hf O Hf O O Hf O O O Hf Hf O Hf Hf O O Hf O O O O Hf Hf O Hf Hf Hf O O O O Hf O O O O O O O Hf O Hf Hf O O Hf O O O O Hf Hf Hf O Hf O O O P P O O P O O O O O O O O In P P O O O O P O O O In", "tags": "10011110111001011101001010100101101010011100011111101000111000010011101011221221211222222111112112122221121222212121111222111111212221212121112211111111111111111111111111", "positions_angstrom": [[4.951, 4.219, 15.212], [10.06, 7.42, 6.296], [2.42, 7.739, 7.434], [3.469, 7.984, 9.72], [3.729, 3.101, 12.808], [0.181, 3.235, 9.303], [6.484, 5.225, 10.277], [6.4, 3.985, 6.842], [8.628, 1.204, 9.906], [2.353, 8.536, 13.516], [9.542, 2.519, 10.289], [7.18, 6.887, 5.99], [9.618, 8.591, 7.348], [4.849, 4.162, 12.257], [2.889, 2.609, 8.358], [0.712, 9.916, 10.241], [0.577, 3.555, 12.572], [7.827, 4.78, 9.566], [6.654, 5.325, 5.9], [10.43, 4.991, 12.068], [2.307, 5.9, 5.638], [6.117, 7.909, 5.259], [5.077, 5.151, 11.013], [0.992, 3.598, 6.832], [4.081, 4.439, 9.952], [8.722, 7.001, 5.43], [0.212, 7.506, 11.167], [6.251, 1.048, 8.406], [8.091, 9.01, 7.712], [1.204, 9.512, 12.813], [3.432, 8.661, 8.284], [2.947, 0.804, 10.39], [10.077, 1.098, 15.376], [0.709, 1.144, 8.28], [8.339, 3.558, 10.461], [4.889, 4.062, 7.412], [9.683, 6.264, 11.362], [2.571, 5.163, 8.113], [4.986, 8.916, 5.884], [4.421, 9.444, 11.572], [1.763, 0.28, 9.342], [4.184, 1.591, 12.406], [0.806, 8.001, 5.392], [0.138, 6.085, 7.057], [6.625, 2.439, 6.261], [5.975, 0.694, 10.764], [10.351, 2.368, 11.688], [6.268, 3.222, 15.509], [2.188, 3.423, 12.369], [8.969, 5.92, 9.922], [3.912, 7.936, 11.264], [2.778, 10.134, 8.277], [0.233, 9.089, 11.555], [1.266, 2.675, 8.167], [3.678, 4.028, 8.478], [6.469, 0.862, 6.781], [4.907, 6.698, 11.418], [4.374, 0.527, 11.209], [3.994, 3.222, 14.383], [7.447, 4.266, 8.041], [7.717, 10.283, 6.725], [4.834, 8.659, 7.49], [3.55, 8.438, 5.197], [7.16, 0.502, 9.652], [1.484, 5.181, 6.887], [7.299, 7.582, 7.475], [2.706, 7.576, 12.262], [7.659, 9.491, 9.211], [9.661, 8.025, 20.188], [5.354, 0.035, 5.856], [7.009, 8.741, 13.416], [2.321, 7.546, 5.819], [5.81, 8.066, 16.585], [4.882, 3.031, 19.923], [3.324, 4.869, 24.627], [5.77, 8.363, 24.674], [7.288, 8.22, 21.036], [6.089, 6.612, 22.862], [7.206, 1.364, 23.142], [4.466, 8.132, 20.813], [3.368, 6.608, 22.666], [1.444, 6.685, 18.898], [4.111, 4.369, 16.642], [8.623, 10.111, 22.666], [7.207, 4.863, 23.148], [8.577, 8.364, 24.623], [3.323, 1.364, 24.618], [1.958, 8.361, 23.144], [5.765, 1.359, 24.667], [5.984, 6.824, 20.539], [-0.192, 10.391, 19.606], [7.472, 1.25, 20.871], [0.599, 8.718, 18.935], [2.536, 0.982, 18.016], [8.571, 1.366, 24.619], [4.977, 10.882, 19.766], [3.513, 10.005, 20.574], [9.871, 6.611, 24.251], [4.569, 6.287, 19.066], [1.958, 4.863, 23.148], [4.623, 10.109, 24.246], [6.088, 3.114, 22.86], [0.843, 10.112, 22.864], [0.534, 4.914, 18.102], [10.16, 4.965, 19.918], [5.768, 4.858, 24.678], [9.705, 8.42, 17.438], [8.617, 3.117, 22.666], [4.62, 6.61, 24.254], [1.955, 1.363, 23.147], [3.368, 3.119, 22.668], [8.973, 6.248, 20.669], [7.209, 8.361, 23.148], [3.056, 3.088, 20.425], [0.839, 6.611, 22.857], [2.773, 9.192, 18.715], [3.027, 7.006, 16.37], [7.595, 6.476, 18.98], [6.333, 1.758, 19.267], [8.575, 4.869, 24.624], [3.371, 10.109, 22.662], [0.838, 3.112, 22.857], [2.416, 1.267, 20.985], [0.751, 6.068, 16.389], [2.432, 4.938, 21.038], [1.897, 8.43, 20.943], [2.868, 6.746, 20.304], [3.765, 9.076, 14.092], [9.87, 10.111, 24.253], [5.468, 9.378, 15.104], [0.52, 8.359, 24.674], [0.514, 1.363, 24.676], [4.62, 3.112, 24.253], [6.65, 5.432, 17.038], [0.518, 4.859, 24.674], [2.12, 3.709, 18.661], [3.327, 8.362, 24.616], [4.789, 6.312, 16.945], [9.869, 3.112, 24.251], [9.808, 9.585, 15.753], [7.411, 9.987, 18.935], [8.585, 10.013, 20.486], [6.094, 10.11, 22.854], [8.617, 6.614, 22.666], [9.128, 9.352, 12.006], [8.417, 8.351, 13.044], [7.653, 5.023, 18.076], [8.493, 6.931, 12.356], [7.303, 3.815, 18.877], [2.698, 10.1, 17.408], [5.902, 0.801, 15.229], [0.393, 3.207, 16.631], [7.902, 9.64, 15.908], [7.164, 5.277, 21.103], [1.457, 7.8, 14.679], [7.292, 1.649, 17.256], [1.95, 1.868, 15.276], [9.05, 5.054, 17.508], [7.61, 8.469, 17.626], [6.14, 1.885, 16.311], [0.499, 2.338, 15.38], [9.413, 8.33, 14.204], [0.132, 3.212, 14.114], [5.246, 5.747, 14.938], [4.939, 1.942, 17.268], [1.892, 6.454, 15.455], [3.892, 9.916, 16.52], [1.316, 9.628, 16.871], [2.277, 5.422, 14.476], [2.921, 2.703, 16.955]]}, "run_times": ["melt and quench of 2 cells with the learned potential PET-MAD, 64 runs (170 atoms): 2,141 to 4,055 s each on 4 vCPUs (AMD EPYC, Intel Xeon).", "r²SCAN relaxation, 128 runs (170 atoms): 120 to 1,456 s each on 16 vCPUs (AMD EPYC, Intel Xeon).", "HSE06 single point, 4 runs (170 atoms): 403 to 1,291 s each on 16 vCPUs (AMD EPYC, Intel Xeon)."]}